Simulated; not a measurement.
{"formula": "Fe2VBr8", "space_group": "C2/m", "property": "relaxed structure and formation energy", "method": {"name": "r²SCAN+U+rVV10 (U = 2.5 eV on Fe and 1 eV on V)", "program": "dft", "known_error": "On oxides and halides with a U in our tests, it missed measured formation enthalpies by 0.03 eV per atom and volumes by 2% on average. Its competing phases and elements may have used any of our builds. Put on one zero, their energies agreed within 0.13 meV per atom in nine of ten, but about one magnetic run in fifty ended in another state."}, "notes": ["A learned potential took the relaxation's first steps, and DFT finished it. No distortion of lower symmetry was looked for, except any that an order of spins or orbitals brings, so the crystal may be unstable against one.", "The hull is built from a list of measured and predicted phases of these elements, in the same method. Most of those were relaxed by a learned potential and then loosely by DFT, which in a few left the potential's cell as it was.", "The energies of the metals with a U, and of O₂, F₂ and Cl₂, each have a shift that is fitted to measured formation enthalpies.", "A label such as Br1 counts that element's sites, in the structure's order.", "The formation energy is relative to Fe's fitted energy, V's fitted energy and solid Br₂.", "Our list of phases has no other structure of this formula, so none was compared.", "Its gap is called direct or indirect in the zone of the magnetic cell, which is twice as large as the crystal's primitive cell and folds its bands.", "In our tests on five chlorides and bromides, the gap in r²SCAN with a U was up to 1.5 eV too narrow.", "r²SCAN+U+rVV10 can choose the wrong magnetic order, or give one to a crystal that really has none."], "caution": "Some of these results are doubtful; see the notes after them.", "values": {"formation_energy_eV_per_atom": -0.777, "energy_above_hull_meV_per_atom": 73, "band_gap_eV": 1.11, "gap_is_direct": true, "least_direct_gap_eV": 1.11, "density_g_per_cm3": 4.11, "volume_Å3_per_atom": 29.42, "magnetic_order": "antiferromagnetic", "kind_of_order_is_decided_in_this_method": true, "net_moment_μB_per_formula_unit": 0.0, "dimensions_of_bonding": 1, "is_polar": false, "nearest_neighbours_Å": {"Fe–Br": 2.3, "V–Br": 2.61}, "neighbours": {"Fe": "4 Br (1 at 2.30, 2 at 2.38 and 1 at 2.39 Å) [FeBr₄ tetrahedron, angles 103 to 112°]", "V": "6 Br (4 at 2.61 and 2 at 2.63 Å) [VBr₆ octahedron]", "Br1": "1 Fe at 2.39 Å and 1 V at 2.63 Å (Fe–Br–V 123°)", "Br2": "1 Fe at 2.30 Å", "Br3": "1 Fe at 2.38 Å and 1 V at 2.61 Å (Fe–Br–V 82°)"}, "shortest_distances_of_other_pairs_Å": {"Fe–V": 3.29}, "lowest_mixture_of_other_formulas": [{"formula": "FeBr3", "space_group": "R-3", "share_of_atoms": 0.364, "formation_energy_eV_per_atom": -0.658, "structure_is_from": "the Materials Project"}, {"formula": "VBr3", "space_group": "P-1", "share_of_atoms": 0.364, "formation_energy_eV_per_atom": -1.048, "structure_is_by_analogy": true}, {"formula": "FeBr2", "space_group": "P-3m1", "share_of_atoms": 0.273, "formation_energy_eV_per_atom": -0.838, "structure_is_from": "the Materials Project"}], "energy_above_that_mixture_meV_per_atom": 73}, "structure": {"cell": {"a": 13.254, "b": 7.861, "c": 6.216, "beta": 91.97}, "sites": [["Fe", "4i", 0.1686, 0, 0.6236], ["V", "2a", 0, 0, 0], ["Br", "4i", 0.1678, 0, 0.2396], ["Br", "4i", 0.3363, 0, 0.7306], ["Br", "8j", 0.0794, 0.2367, 0.7635]], "relaxed_in": "r²SCAN+U+rVV10 (U = 2.5 eV on Fe and 1 eV on V)", "before_relaxation": {"source": "a calculated one from the Alexandria database", "space_group": "C2/m", "cell": {"a": 11.914, "b": 10.297, "c": 6.239, "beta": 92.58}, "sites": [["Fe", "4i", 0.1894, 0, 0.6473], ["V", "2a", 0, 0, 0], ["Br", "4i", 0.1805, 0, 0.2608], ["Br", "4i", 0.3766, 0, 0.7516], ["Br", "8j", 0.0889, 0.1818, 0.7862]]}}, "notes_on_the_results": {"notes": ["The crystal's relaxation moved far from the starting structure.", "Through its 4 Br, Fe shares an edge with 1 V, and a corner with 1 V. Through its 6 Br, V shares edges with 2 Fe, and corners with 2 Fe.", "The strongest bonds, judged by their lengths, form chains, and the shortest contact between those is Br–Br at 3.83 Å.", "Occupations of the d shells' natural orbitals, out of 1 for each spin, with U = 2.5 eV on Fe and 1 eV on V: Fe, majority 1.00 × 5 and minority 0.31, 0.27, 0.25, 0.13 × 2; V, majority 0.98, 0.97, 0.85, 0.22, 0.19 and minority 0.16, 0.15, 0.04 × 3."]}, "run_times": {"relaxation_and_ground_state": ["The learned potential PET-OMat, first guess at the structure, which DFT may not use (11 atoms): 7 s on 4 vCPUs (AMD EPYC).", "r²SCAN+U+rVV10 single point, 4 runs (11 atoms): from 17 s (50 k-points, light settings) to 59 s (30 k-points, spin-polarised) on 4 vCPUs (Intel Xeon), summing to 2.2 min.", "r²SCAN+U+rVV10 single point, 24 runs (spin-polarised): from 7 s (22 atoms, 45 k-points, light settings) to 28 s (22 atoms, 48 k-points, light settings) on 16 vCPUs, summing to 6.3 min.", "r²SCAN+U+rVV10 search for the lowest filling of the orbitals (11 atoms, 8 k-points, spin-polarised, light settings): 61 s on 4 vCPUs (Intel Xeon).", "r²SCAN+U+rVV10 relaxation, 6 runs (spin-polarised): from 7 s (11 atoms, 50 k-points, 2 steps) to 41 s (22 atoms, 72 k-points, 2 steps) on 16 vCPUs, summing to 2.7 min.", "r²SCAN+U+rVV10 single point with band energies, 2 runs (22 atoms, 72 k-points, spin-polarised): 39 s (bands at 10 k-points) and 41 s (bands at 43 k-points) on 16 vCPUs (Intel Xeon).", "Together these used 3.0 vCPU-hours."]}}